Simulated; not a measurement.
{"formula": "TaV5Sn2", "space_group": "P-4m2", "property": "Mössbauer parameters", "of": {"nucleus": "119Sn"}, "method": {"name": "r²SCAN", "program": "dft", "known_error": "In our tests its isomer shifts missed 27 measured ones by 0.12 mm/s on average, and its splittings were typically a quarter off, and too large for tin(II)."}, "notes": ["The parameters are for atoms at rest. Velocities are for the γ ray of 23.87 keV. The splitting has the sign of eQVzz, for the excited level's tabulated quadrupole moment Q of −132 mb (Stone, IAEA, INDC(NDS)-0833, 2021).", "The hyperfine field rests on the calculated magnetic order, leaves out its orbital and dipolar parts, and isn't given as a value. At Sb in Pd₂MnSb it was 15% too large (Phys. Rev. C 13, OSTI 7362589).", "The isomer shift is against CaSnO₃ or SnO₂, from the density at the nucleus by a straight line that is fitted to the measured shifts of 27 sites. How well it ranks similar crystals hasn't been tested.", "Spin–orbit coupling is left out, which can move the gradients at and beside Ta and Sn. In our tests it moved some heavy elements' by next to nothing, and Bi's in Bi₂Se₃ by over half.", "The gradients are those of the magnetic state, whose order, uneven filling of the orbitals or slight distortion can give a site a gradient or an asymmetry that the structure's symmetry forbids.", "A range runs over a site's atoms, which the magnetic state makes differ.", "The remaining notes are on the crystal's structure and ground state.", "r²SCAN can give a metal moments that are too large, or that the real one lacks, and can choose the wrong order."], "caution": "The crystal's structure or ground state is in some doubt; see the notes after the results.", "values": {"sites": {"Sn": {"isomer_shift_mm_per_s": 1.41, "quadrupole_splitting_mm_per_s": {"from": 0.26, "to": 0.35}, "Vzz_1e21_V_per_m2": {"from": -4.14, "to": -3.04}, "asymmetry": {"from": 0.38, "to": 0.41}, "Vzz_axis": "at right angles to c", "contact_hyperfine_field_T": null}}}, "structure": {"cell": {"a": 5.023, "c": 5.113}, "sites": [["Ta", "1a", 0, 0, 0], ["V", "1d", 0, 0, 0.5], ["V", "4k", 0.2448, 0.5, 0.2338], ["Sn", "2g", 0, 0.5, 0.7313]], "relaxed_in": "r²SCAN", "starting_structure": "a calculated one from the Open Quantum Materials Database"}, "ground_state": {"method": "r²SCAN", "program": "dft", "energy_above_hull_meV_per_atom": 55, "magnetic_order": "antiferromagnetic", "kind_of_order_is_decided_in_this_method": false}, "notes_on_the_results": {"notes": ["At Sn the calculation gives a contact hyperfine field of zero.", "By Löwdin's projections, Sn's valence shell holds 1.31 s and 3.34 p electrons, of which the p orbital along the axis of Vzz holds 1.12 electrons, and the two across it 1.11 each on average. These counts move charge from anions to cations, so they compare only between sites with like neighbours, and to about 0.03 electron. In our tests an imbalance of under 0.2 electron followed the gradient poorly. In a few test crystals an s electron was worth about +3.6 mm/s of shift, and a p electron −0.4.", "The remaining notes are on the crystal's structure and ground state.", "The magnetic order is undecided, since the lowest states are too close to rank with confidence.", "In its magnetic order, a distortion strains the crystal by up to 0.4% and shifts atoms by up to 0.06 Å, which is averaged out in the structure that is given."]}, "run_times": {"this_property": ["r²SCAN single point with electric field gradients, 2 runs (16 atoms, spin-polarised): 3.2 min (350 k-points) and 8.3 min (756 k-points) on 16 vCPUs (AMD EPYC).", "r²SCAN single point (16 atoms, 400 k-points, spin-polarised): 4.7 min on 16 vCPUs (AMD EPYC).", "Together these used 4.3 vCPU-hours."]}}